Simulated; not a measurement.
{"formula": "CsBi2Cl7", "space_group": "Cmmm", "property": "relaxed structure and formation energy", "method": {"name": "r²SCAN+rVV10", "program": "dft", "known_error": "On compounds with a large volume per atom in our tests, it missed measured formation enthalpies by 0.06 eV per atom and volumes by 1.7% on average. Its competing phases and elements may have used any of our builds. Put on one zero, their energies agreed within 0.13 meV per atom in nine of ten, but about one magnetic run in fifty ended in another state."}, "notes": ["A learned potential took the relaxation's first steps, and DFT finished it. No distortion of lower symmetry was looked for, except any that an order of spins or orbitals brings, so the crystal may be unstable against one.", "The values with spin–orbit coupling rest on a further run, with no atom moved. All the others leave it out. In our tests on four compounds of Pb, formation energies lay 0.12 eV per atom below measured enthalpies on average without the coupling, and 0.03 below with it.", "The hull is built from a list of measured and predicted phases of these elements, in the same method. Most of those were relaxed by a learned potential and then loosely by DFT, which in a few left the potential's cell as it was.", "Without spin–orbit coupling, which lowers free atoms of Tl, Pb, Bi and Po, the cohesive energy is too high.", "A label such as Cl1 counts that element's sites, in the structure's order.", "The formation energy is relative to bcc Cs, rhombohedral Bi and Cl₂ molecules.", "Without spin–orbit coupling, the gap in r²SCAN+rVV10 of a compound of Pb, Bi or Po can be far wider than the real one, as it is in PbTe and Bi₂Te₃.", "With spin–orbit coupling a gap in r²SCAN+rVV10 is usually too narrow, so it needn't be nearer the real one than the gap without."], "values": {"formation_energy_eV_per_atom": -1.461, "energy_above_hull_meV_per_atom": 47, "cohesive_energy_eV_per_atom": 2.97, "band_gap_eV": 2.15, "gap_is_direct": false, "least_direct_gap_eV": 2.45, "density_g_per_cm3": 4.13, "volume_Å3_per_atom": 32.09, "magnetic_order": "none", "formation_energy_with_spin_orbit_eV_per_atom": -1.371, "band_gap_with_spin_orbit_eV": 1.59, "least_direct_gap_with_spin_orbit_eV": 1.67, "dimensions_of_bonding": 3, "is_polar": false, "nearest_neighbours_Å": {"Bi–Cl": 2.71, "Cs–Cl": 3.67}, "neighbours": {"Cs": "10 Cl (8 at 3.67 and 2 at 3.90 Å)", "Bi": "7 Cl (2 at 2.71, 3 at 2.77 and 2 at 2.83 Å) [BiCl₇ pentagonal bipyramid]", "Cl1": "2 Bi at 2.77 Å (180° apart)", "Cl2": "2 Bi at 2.71 Å (170° apart) and 1 Cs at 3.90 Å", "Cl3": "2 Bi at 2.77 and 2.83 Å (108° apart) and 2 Cs at 3.67 Å"}, "lowest_mixture_of_other_formulas": [{"formula": "BiCl3", "space_group": "Cmc2_1", "share_of_atoms": 0.533, "formation_energy_eV_per_atom": -1.23, "structure_is_from": "our own calculations"}, {"formula": "Cs3Bi2Cl9", "space_group": "Pnma", "share_of_atoms": 0.467, "formation_energy_eV_per_atom": -1.798, "structure_is_from": "the Materials Project"}], "energy_above_that_mixture_meV_per_atom": 35}, "structure": {"cell": {"a": 8.629, "b": 13.801, "c": 5.39}, "sites": [["Cs", "2a", 0, 0, 0], ["Bi", "4j", 0, 0.2996, 0.5], ["Cl", "2c", 0.5, 0, 0.5], ["Cl", "4i", 0, 0.2826, 0], ["Cl", "8q", 0.1878, 0.137, 0.5]], "relaxed_in": "r²SCAN+rVV10", "before_relaxation": {"source": "a calculated one from the Alexandria database", "space_group": "Cmmm", "cell": {"a": 8.734, "b": 14.105, "c": 5.464}, "sites": [["Cs", "2a", 0, 0, 0], ["Bi", "4j", 0, 0.3011, 0.5], ["Cl", "2c", 0.5, 0, 0.5], ["Cl", "4i", 0, 0.2881, 0], ["Cl", "8q", 0.1872, 0.1398, 0.5]]}}, "notes_on_the_results": {"notes": ["Through its 7 Cl, Bi shares edges with 2 Bi, and corners with 3 Bi. That count leaves out Cs.", "The crystal lies 47 meV per atom above another structure of this formula, one built by analogy with a form of CsSm₂Cl₇, in space group Pnma. That structure has a formation energy of −1.507 eV per atom and 29.8 Å³ per atom, and is listed with 40 atoms in its primitive cell. On its own mesh of k-points, that structure's gap is 3.4 eV in r²SCAN+rVV10.", "The relaxed crystal is itself among the listed phases, one from Alexandria.", "No moments survive from a start with parallel spins.", "The band gap is indirect, from the zone-boundary point k = (0.5, 0.5, 0.5) to the zone-boundary point k = (0, 0, 0.5). The least direct gap lies at the zone-boundary point k = (0.5, 0.5, 0.5). Here k is in the reciprocal axes of the conventional cell."]}, "run_times": {"relaxation_and_ground_state": ["The learned potential PET-MAD, first guess at the structure, which DFT may not use (10 atoms): 12 s on 4 vCPUs (AMD EPYC).", "r²SCAN+rVV10 single point, 3 runs (10 atoms): from 7 s (24 k-points) to 13 s (32 k-points, spin-polarised) on 4 vCPUs (Intel Xeon), summing to 31 s.", "r²SCAN+rVV10 relaxation (10 atoms, 32 k-points, 5 steps): 9 s on 4 vCPUs (AMD EPYC).", "r²SCAN+rVV10 single point with band energies, 2 runs (10 atoms, 32 k-points): 8 s (bands at 27 k-points) and 29 s (bands at 60 k-points) on 4 vCPUs.", "r²SCAN+rVV10+SOC single point with band energies (10 atoms, 24 k-points, bands at 10 k-points): 17 s on 4 vCPUs (Intel Xeon Platinum 8488C).", "r²SCAN+rVV10+SOC single point with band energies (10 atoms, 24 k-points, with a search for the band edges over many further k-points): 12 s on 16 vCPUs (AMD EPYC).", "Together these used 10 vCPU-minutes."]}}